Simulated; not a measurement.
{"formula": "CaB6", "space_group": "Pm-3m", "property": "relaxed structure and ground state", "method": {"name": "PBE0", "program": "dft", "in_general": "The crystal is relaxed with density functional theory in a plane-wave PAW code, using PBE0, a hybrid functional with a quarter of exact exchange, with spin. DFT starts from a learned potential's guess (PET-MAD or PET-OMat) where that lies near the starting structure, and from the starting structure too where the guess goes far. A few collinear magnetic orders are tried wherever a moment survives, and the relaxation keeps the starting symmetry unless such an order lowers it. All this is at 0 K, for perfectly ordered crystals, without zero-point energy, spin–orbit coupling, a Hubbard U or long-range dispersion forces. Here r²SCAN relaxes each crystal first and searches its magnetic orders. PBE0 then relaxes it again on a coarser k-mesh, and its energy is corrected to the usual mesh by the change that r²SCAN shows between the two. In HSE06, where we tested it, that leaves an error of about 2 meV per atom in an insulator, and up to 20 in a metal. Where both functionals give a crystal no moments and a gap of over 0.15 eV, and r²SCAN shows that the coarser mesh displaces its structure, that is corrected in the same way."}, "structure": {"cell": {"a": 4.134}, "sites": [["Ca", "1a", 0, 0, 0], ["B", "6f", 0.2026, 0.5, 0.5]], "relaxed_in": "PBE0", "starting_structure": "a measured one from the Crystallography Open Database", "before_relaxation": {"space_group": "Pm-3m", "cell": {"a": 4.15}, "sites": [["Ca", "1a", 0, 0, 0], ["B", "6f", 0.2, 0.5, 0.5]]}}, "values": {"volume_Å3_per_atom": 10.1, "density_g_per_cm3": 2.47, "formation_energy_eV_per_atom": -0.434, "band_gap_eV": 1.05, "least_direct_gap_eV": 1.05, "magnetic_order": "none"}, "measured": ["Measured at an unlisted temperature: a = 4.150 Å (Zeitschrift für Physikalische Chemie, Abteilung B: Chemie der Elementarprozesse, Aufbau der Materie 19, 314, 1932; COD 1010302). Cells that old were often given in kX units, and so may be 0.2% too short. The relaxed volume is 1.1% smaller. In the measured cell, the relaxed fractional coordinates put every atom within 0.02 Å of its measured place."], "notes_on_the_results": {"notes": ["Relaxed CaB₆: space group Pm-3m, 7 atoms in the primitive cell, 10.10 Å³ per atom, 2.47 g/cm³", "Neighbours: Ca has 24 B at 3.04 Å. B has 5 B (1 at 1.68 and 4 at 1.74 Å) and 4 Ca at 3.04 Å.", "Formation energy: −0.434 eV per atom, from fcc Ca (space group Fm-3m) and α-rhombohedral B (space group R-3m).", "Magnetism: no moments.", "r²SCAN had relaxed the crystal to 10.11 Å³ per atom.", "Band gap (PBE0): 1.05 eV, direct, at X. On this structure r²SCAN has no gap."]}, "run_times": {"this_calculation": ["r²SCAN single point, 6 runs (7 atoms): from 3 s (1,372 k-points) to 6 s (128 k-points, spin-polarised) on 4 vCPUs, summing to 22 s.", "r²SCAN relaxation (7 atoms, 9×9×9 k-mesh, 5 steps): 5 s on 4 vCPUs (AMD EPYC).", "PBE0 relaxation (7 atoms, 256 k-points, 5 steps): 13 s on 16 vCPUs (AMD EPYC).", "r²SCAN single point with band energies, 4 runs (7 atoms, 686 k-points): from 3 s (bands at 11 k-points) to 11 s (bands at 346 k-points) on 4 vCPUs, summing to 22 s.", "PBE0 single point (7 atoms, 256 k-points): 5 s on 16 vCPUs (AMD EPYC).", "PBE0 single point with band energies (7 atoms, 256 k-points, bands at 2 k-points): 17 s on 16 vCPUs (AMD EPYC).", "Together these used 13 vCPU-minutes."]}}